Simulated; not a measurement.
{"material": "amorphous SiO₂/largely crystalline HfO₂ with an oxide layer of 75% V and 25% Sn", "family": "dipole layers between amorphous silica and largely crystalline hafnia", "design": {"dopant": "Sn", "codopant": "V", "share": 75}, "added_cations_1e14_per_cm2": {"Sn": 1.81, "V": 5.44}, "method": "Learned potentials made this structure. NEP89 quenched the two films, and PET-MAD relaxed them, and then, with every mass set to 25 u, melted the middle of the stack at 5000 K, held it at 3200 K for 4.5 ps, cooled it to 1400 K in 9 ps and then to 100 K, and relaxed it. r²SCAN at 500 eV (PAW, Γ point, dipole correction) then relaxed it for up to 12 steps, towards 0.12 eV/Å. Atoms tagged 0 stayed where the potentials put them, and those tagged 2 moved as one body. The undoped stacks' and crystalline oxides' values were calculated beforehand in the DFT code, with the same PAW files. A threshold shift is the vacuum step of a blank, which is the same stack with a layer of HfO₂, less this stack's.", "check_against_measurements": "This method missed its check: for six elements, differences between mean shifts were 0.32 V off, where 0.25 was allowed and predicting no change gives 0.44. That supports a large change's direction, and not its size. The other quantities are unchecked. No measured shift was compared for Sn. No measured shift was compared for V.", "limits": "There is no silicon channel, gate metal or fixed charge, and the layer was put at the interface by hand. The potentials have no explicit long-range electrostatics. PET-MAD's energies favour large dipoles more than r²SCAN's do, so it probably exaggerates differences between layers. The slab's free faces can set its gap. The melt's height is fixed by an assumed volume for each oxide, which the added thickness mostly repeats.", "note": "This is one small glass. Its step scatters from glass to glass by 0.6 to 1.2 V, depending on the layer, so only the mean of many is a prediction. A state's shares are as the DFT code divides it among the atoms, and another division would give other shares.", "zero_of_the_shifts": "The blank only adds HfO₂ to HfO₂, which should shift nothing, yet its vacuum step lies 0.26 ± 0.05 V from that of the stack with no layer, for an unknown cause. So the zero of these shifts is unsure by about that much, and those from the blank were mostly more negative than the measured ones. This layer's mean shift is negative from the blank and positive from the stack with no layer, so the calculation doesn't show which way it moves a threshold.", "threshold_shift_of_all_cells_V": {"mean": -0.144, "standard_error": 0.078, "cells": 119, "mean_from_the_stack_with_no_layer": 0.134}, "r2SCAN": {"vacuum_step_hafnia_less_silica_eV": -0.965, "slab_gap_eV": 2.081, "highest_filled_state_shares": {"Si": 0.0, "O": 0.95, "Hf": 0.05, "V": 0.0, "Sn": 0.0}, "lowest_empty_state_shares": {"Si": 0.0, "O": 0.28, "Hf": 0.01, "V": 0.68, "Sn": 0.02}, "threshold_shift_V": -0.901, "largest_force_left_eV_per_angstrom": 0.063, "dopants": {"Sn": {"effective_coordination_number": 4.77, "oxygen_bond_angstrom": 2.006, "share_of_its_oxygens_on_Si": 0.6, "share_of_its_oxygens_on_Hf": 0.3}, "V": {"effective_coordination_number": 4.02, "oxygen_bond_angstrom": 1.726, "share_of_its_oxygens_on_Si": 0.09, "share_of_its_oxygens_on_Hf": 0.59}}, "Si_O_Si_bridges": 41, "oxygens_on_one_Si": 14, "O_O_bonds": 0}, "structure_from_the_learned_potentials": {"cell_angstrom": [10.5, 10.5, 30.0], "elements": "Si O O O O Si O Si O O O O O O O O Si O O O O Si Si O Si Si Si Si O O O O O O O O O Si O O O Si Si O O O Si O Si Si Si Si O O Si O O O O O O O Si Si O O Si Si O Si O O O O O O O Hf O O O O O O Hf Hf Hf Hf Hf Hf Hf O O Hf Hf Hf Hf Hf Hf Hf Hf Hf Hf O O O O O Hf O O O Hf O O Hf O O O O O O O O O O O O O Hf O O Hf O O O O O Hf O O O O O O V O V O Sn O V O O O O O O O O O V V Sn O O O V O O O", "tags": "000001100110010111111111100010001000000110111110011101001001010011111110221112121112121112222121111112212212211121221112221222122211222211122112111111111111111111111111111", "positions_angstrom": [[9.438, 1.567, 7.417], [3.667, 6.087, 7.576], [10.252, 8.343, 5.796], [7.912, 2.169, 7.57], [0.241, 3.894, 8.698], [0.324, 5.323, 12.561], [2.464, 1.641, 13.934], [0.986, 3.529, 7.325], [6.335, 0.138, 7.331], [6.954, 5.668, 11.593], [3.887, 0.996, 10.85], [3.45, 8.221, 9.1], [4.907, 9.695, 5.44], [0.944, 1.616, 11.204], [9.073, 8.654, 8.296], [8.926, 7.926, 18.267], [1.244, 8.081, 11.852], [6.443, 0.593, 11.366], [0.581, 5.085, 10.967], [2.892, 7.942, 11.761], [4.332, 7.6, 14.088], [5.675, 6.5, 11.087], [6.432, 3.141, 14.008], [0.802, 6.857, 12.841], [10.001, 4.839, 9.763], [6.342, 1.71, 7.687], [2.511, 9.424, 8.51], [1.383, 8.343, 6.0], [8.285, 1.09, 15.107], [2.467, 2.821, 7.447], [5.47, 8.047, 7.38], [5.261, 2.635, 6.87], [7.594, 3.3, 12.855], [9.355, 0.16, 6.636], [1.267, 4.969, 6.651], [10.402, 2.577, 6.561], [9.43, 6.233, 9.036], [3.481, 10.419, 5.851], [10.253, 1.352, 8.811], [1.649, 10.219, 9.656], [5.534, 6.609, 9.486], [2.72, 5.62, 6.33], [4.598, 4.158, 12.225], [8.734, 4.09, 10.5], [5.854, 1.822, 9.19], [5.505, 8.001, 11.789], [2.354, 3.35, 13.867], [7.583, 8.795, 6.051], [6.082, 9.27, 6.516], [5.364, 1.604, 10.69], [4.16, 8.41, 12.662], [9.436, 7.751, 9.609], [2.229, 6.995, 5.566], [3.279, 9.561, 15.768], [9.071, 9.065, 6.707], [2.196, 9.582, 5.281], [9.519, 10.361, 10.71], [1.453, 8.596, 7.606], [3.56, 4.339, 5.663], [8.13, 7.983, 10.584], [3.37, 10.364, 7.492], [0.339, 7.927, 10.471], [4.518, 7.212, 8.389], [3.714, 2.834, 6.35], [7.059, 1.329, 17.455], [9.227, 5.293, 12.806], [7.904, 2.164, 16.32], [8.082, 4.548, 11.93], [0.976, 4.186, 13.555], [0.293, 0.631, 10.114], [5.396, 3.124, 11.278], [3.457, 1.497, 5.42], [0.236, 9.766, 22.692], [3.741, 1.992, 22.9], [6.867, 6.853, 16.981], [1.188, 4.742, 16.547], [4.383, 1.825, 16.647], [7.239, 0.519, 24.281], [5.45, 8.662, 21.072], [7.235, 9.765, 22.694], [7.06, 3.163, 19.168], [1.747, 0.511, 20.692], [0.253, 7.643, 19.905], [5.487, 6.926, 24.712], [7.232, 4.554, 20.625], [3.739, 0.518, 24.28], [8.816, 2.16, 19.082], [7.117, 9.758, 20.5], [2.352, 7.17, 19.621], [1.987, 8.357, 23.177], [8.988, 3.11, 23.196], [8.986, 4.484, 24.666], [1.989, 1.669, 24.716], [5.547, 7.446, 18.666], [5.488, 8.356, 23.176], [0.129, 9.595, 20.536], [2.4, 0.637, 12.114], [5.365, 1.854, 18.51], [3.598, 4.42, 20.465], [2.861, 3.513, 17.194], [3.786, 10.019, 20.538], [7.237, 5.776, 24.291], [3.737, 5.776, 24.291], [5.453, 3.722, 21.1], [8.987, 6.925, 24.712], [5.486, 9.73, 24.644], [3.134, 3.547, 12.459], [1.985, 4.484, 24.665], [5.489, 3.108, 23.197], [2.096, 3.189, 21.14], [9.62, 6.471, 16.063], [8.857, 0.4, 20.02], [0.237, 5.775, 24.29], [1.932, 5.773, 20.988], [3.736, 4.516, 22.712], [0.238, 0.519, 24.28], [2.124, 8.63, 21.038], [3.767, 8.638, 19.067], [1.798, 1.919, 17.408], [0.236, 4.517, 22.71], [5.487, 4.484, 24.665], [7.238, 4.518, 22.71], [0.649, 10.281, 18.596], [0.238, 1.994, 22.901], [8.99, 9.729, 24.645], [1.986, 6.925, 24.71], [7.143, 6.333, 19.638], [3.738, 7.24, 22.895], [0.237, 7.239, 22.893], [8.988, 8.355, 23.177], [8.449, 8.977, 15.831], [9.036, 5.91, 21.273], [1.99, 3.108, 23.197], [8.989, 1.668, 24.718], [7.237, 7.239, 22.894], [7.24, 1.994, 22.902], [4.403, 5.609, 11.565], [9.85, 5.394, 18.996], [0.532, 4.298, 20.482], [5.49, 1.669, 24.719], [1.989, 9.731, 24.645], [8.98, 3.376, 20.887], [8.818, 8.578, 21.036], [3.733, 9.764, 22.692], [5.948, 9.938, 15.287], [1.567, 1.145, 18.975], [2.092, 4.48, 18.909], [8.381, 7.499, 16.787], [4.392, 3.594, 18.593], [7.791, 9.746, 11.326], [5.609, 1.747, 13.9], [9.19, 6.724, 19.835], [3.47, 0.972, 19.08], [5.389, 4.336, 13.64], [4.333, 7.21, 16.876], [4.237, 6.212, 19.732], [5.672, 0.706, 20.228], [3.975, 9.972, 13.122], [6.623, 9.061, 18.731], [1.149, 9.584, 12.434], [3.078, 3.808, 15.2], [0.858, 6.326, 16.428], [7.546, 10.046, 14.837], [4.278, 0.704, 14.978], [7.845, 9.491, 13.268], [7.076, 3.308, 15.504], [9.182, 2.631, 17.15], [3.498, 7.887, 15.592], [0.322, 2.42, 19.441], [1.976, 7.066, 15.266], [1.45, 7.112, 17.774]]}, "structure_after_r2SCAN": {"cell_angstrom": [10.5, 10.5, 30.0], "elements": "Si O O O O Si O Si O O O O O O O O Si O O O O Si Si O Si Si Si Si O O O O O O O O O Si O O O Si Si O O O Si O Si Si Si Si O O Si O O O O O O O Si Si O O Si Si O Si O O O O O O O Hf O O O O O O Hf Hf Hf Hf Hf Hf Hf O O Hf Hf Hf Hf Hf Hf Hf Hf Hf Hf O O O O O Hf O O O Hf O O Hf O O O O O O O O O O O O O Hf O O Hf O O O O O Hf O O O O O O V O V O Sn O V O O O O O O O O O V V Sn O O O V O O O", "tags": "000001100110010111111111100010001000000110111110011101001001010011111110221112121112121112222121111112212212211121221112221222122211222211122112111111111111111111111111111", "positions_angstrom": [[9.438, 1.567, 7.417], [3.667, 6.087, 7.576], [10.252, 8.343, 5.796], [7.912, 2.169, 7.57], [0.241, 3.894, 8.698], [0.3, 5.298, 12.56], [2.383, 1.576, 13.949], [0.986, 3.529, 7.325], [6.335, 0.138, 7.331], [6.926, 5.626, 11.61], [3.892, 0.946, 10.844], [3.45, 8.221, 9.1], [4.907, 9.695, 5.44], [0.945, 1.614, 11.2], [9.073, 8.654, 8.296], [8.667, 7.626, 18.285], [1.213, 8.057, 11.838], [6.459, 0.57, 11.359], [0.556, 5.06, 10.968], [2.85, 7.885, 11.727], [4.164, 7.493, 14.081], [5.632, 6.441, 11.108], [6.372, 3.049, 14.02], [0.746, 6.842, 12.822], [9.978, 4.828, 9.763], [6.342, 1.71, 7.687], [2.511, 9.424, 8.51], [1.383, 8.343, 6.0], [8.185, 0.868, 15.172], [2.467, 2.821, 7.447], [5.47, 8.047, 7.38], [5.261, 2.635, 6.87], [7.553, 3.252, 12.881], [9.355, 0.16, 6.636], [1.267, 4.969, 6.651], [10.402, 2.577, 6.561], [9.43, 6.233, 9.036], [3.481, 10.419, 5.851], [10.253, 1.352, 8.811], [1.641, 10.213, 9.652], [5.502, 6.588, 9.506], [2.72, 5.62, 6.33], [4.574, 4.094, 12.258], [8.712, 4.076, 10.503], [5.847, 1.817, 9.19], [5.454, 7.924, 11.832], [2.312, 3.291, 13.908], [7.583, 8.795, 6.051], [6.082, 9.27, 6.516], [5.361, 1.57, 10.689], [4.091, 8.332, 12.671], [9.426, 7.745, 9.602], [2.229, 6.995, 5.566], [3.147, 9.437, 15.714], [9.071, 9.065, 6.707], [2.196, 9.582, 5.281], [9.514, 10.378, 10.732], [1.453, 8.596, 7.606], [3.56, 4.339, 5.663], [8.119, 7.977, 10.573], [3.37, 10.364, 7.492], [0.323, 7.929, 10.453], [4.518, 7.212, 8.389], [3.714, 2.834, 6.35], [6.832, 1.099, 17.44], [9.206, 5.232, 12.815], [7.742, 1.94, 16.364], [8.05, 4.499, 11.946], [0.977, 4.179, 13.551], [0.29, 0.63, 10.114], [5.379, 3.078, 11.3], [3.457, 1.497, 5.42], [-0.035, 9.455, 22.721], [3.47, 1.681, 22.929], [6.624, 6.527, 17.023], [0.993, 4.549, 16.512], [4.181, 1.607, 16.667], [6.968, 0.209, 24.31], [5.184, 8.346, 21.087], [6.964, 9.454, 22.723], [6.805, 2.864, 19.216], [1.484, 0.223, 20.733], [-0.022, 7.364, 19.925], [5.216, 6.616, 24.741], [6.972, 4.264, 20.662], [3.468, 0.207, 24.308], [8.587, 1.873, 19.146], [6.852, 9.452, 20.534], [2.078, 6.846, 19.634], [1.716, 8.046, 23.206], [8.717, 2.799, 23.225], [8.715, 4.173, 24.695], [1.718, 1.359, 24.745], [5.288, 7.165, 18.688], [5.217, 8.046, 23.205], [-0.139, 9.307, 20.561], [2.387, 0.623, 12.103], [5.134, 1.569, 18.55], [3.341, 4.142, 20.525], [2.612, 3.311, 17.249], [3.512, 9.698, 20.56], [6.966, 5.465, 24.32], [3.466, 5.466, 24.319], [5.195, 3.435, 21.136], [8.716, 6.614, 24.741], [5.215, 9.42, 24.672], [3.127, 3.452, 12.512], [1.714, 4.173, 24.694], [5.218, 2.797, 23.226], [1.836, 2.909, 21.157], [9.39, 6.223, 16.041], [8.598, 0.097, 20.055], [-0.034, 5.465, 24.318], [1.669, 5.496, 21.05], [3.465, 4.205, 22.74], [-0.033, 0.209, 24.309], [1.855, 8.326, 21.055], [3.49, 8.326, 19.09], [1.559, 1.716, 17.469], [-0.034, 4.207, 22.739], [5.216, 4.174, 24.694], [6.967, 4.207, 22.739], [0.403, 10.025, 18.621], [-0.033, 1.684, 22.93], [8.719, 9.418, 24.674], [1.715, 6.615, 24.739], [6.899, 6.054, 19.691], [3.467, 6.929, 22.924], [-0.034, 6.928, 22.922], [8.717, 8.044, 23.206], [8.201, 8.7, 15.865], [8.804, 5.608, 21.318], [1.718, 2.798, 23.225], [8.718, 1.358, 24.747], [6.966, 6.928, 22.923], [6.969, 1.683, 22.931], [4.368, 5.536, 11.578], [9.556, 5.096, 19.024], [0.263, 4.032, 20.535], [5.22, 1.358, 24.748], [1.718, 9.42, 24.674], [8.715, 3.086, 20.927], [8.546, 8.27, 21.061], [3.462, 9.454, 22.721], [5.834, 9.826, 15.192], [1.335, 0.874, 19.017], [1.825, 4.299, 18.936], [8.126, 7.202, 16.808], [4.096, 3.264, 18.686], [7.806, 9.729, 11.337], [5.495, 1.687, 13.896], [8.919, 6.427, 19.873], [3.214, 0.638, 19.089], [5.36, 4.28, 13.673], [4.12, 7.058, 16.861], [3.976, 5.905, 19.713], [5.416, 0.404, 20.256], [3.926, 9.905, 13.106], [6.356, 8.777, 18.751], [1.146, 9.565, 12.414], [2.991, 3.704, 15.279], [0.631, 6.131, 16.399], [7.459, 9.841, 14.841], [4.179, 0.591, 14.953], [7.852, 9.363, 13.255], [7.001, 3.124, 15.524], [8.994, 2.388, 17.242], [3.301, 7.755, 15.582], [0.076, 2.146, 19.505], [1.762, 6.965, 15.29], [1.16, 6.869, 17.788]]}, "run_times": ["melt and quench of 2 cells with the learned potential PET-MAD, 64 runs (171 atoms): 2,137 to 6,844 s each on 4 vCPUs (AMD EPYC, Intel Xeon).", "r²SCAN relaxation, 128 runs (171 atoms): 112 to 1,856 s each on 16 vCPUs (AMD EPYC, Intel Xeon).", "HSE06 single point, 4 runs (171 atoms): 634 to 1,281 s each on 16 vCPUs (AMD EPYC, Intel Xeon)."]}